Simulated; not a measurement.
{"formula": "YMg6Zn6", "space_group": "Immm", "property": "electric field gradients and quadrupole couplings", "method": {"name": "r²SCAN", "program": "dft", "known_error": "In our tests on 74 crystals, 83 quadrupole couplings of various elements lay typically 10% from the measured ones, and within 25% four times in five, though small ones can be far off."}, "caution": "Some of these results are doubtful; see the notes after them.", "values": {"sites": null}, "structure": {"cell": {"a": 5.326, "b": 9.359, "c": 9.505}, "sites": [["Y", "2a", 0, 0, 0], ["Mg", "4g", 0, 0.3479, 0], ["Mg", "4h", 0, 0.3037, 0.5], ["Mg", "4i", 0, 0, 0.3456], ["Zn", "4j", 0.5, 0, 0.2214], ["Zn", "8k", 0.25, 0.25, 0.25]], "relaxed_in": "r²SCAN", "starting_structure": "a calculated one from the Alexandria database"}, "ground_state": {"method": "r²SCAN", "program": "dft", "energy_above_hull_meV_per_atom": 8, "magnetic_order": "none"}, "notes_on_the_results": {"notes": ["The gradients are for atoms at rest. Vzz is the tensor's principal value of largest size, in 10²¹ V/m², and η its asymmetry. C_Q is the size of eQVzz/h, for ⁶⁷Zn, which has spin 5/2 and Q = +122 mb (Stone, IAEA, INDC(NDS)-0833, 2021). A site's number counts its element's sites in the structure's order. None is given as a value, since a gradient at Zn didn't settle.", "At Zn1, Vzz = −1.27 along a and η = 0.95, so ⁶⁷Zn has C_Q = 3.76 MHz and its highest NQR line at 1.00 MHz. A coarser mesh of k-points changes it by 11%.", "The gradient at Zn2 didn't settle, since its Vzz of about +1.32 changes by 0.39 on a coarser mesh of k-points.", "Vzz at other sites: Y +1.53, Mg1 −0.47, Mg2 +0.68, Mg3 +0.30. Vzz at Mg3 is unsure, since it changes much with the k-points.", "At another element's site that isn't called unsure, a coarser mesh of k-points may change the gradient by up to a quarter, or by 0.04 × 10²¹ V/m² where it is small."]}, "run_times": {"this_property": ["r²SCAN single point with electric field gradients, 2 runs (13 atoms): 9 s (768 k-points) and 12 s (360 k-points) on 16 vCPUs (AMD EPYC)."]}}